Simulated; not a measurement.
{"series": "CH3OH* → CH2OH* + H* on Rh(111)", "what_changes": "the layer that covers the face", "about": "These values are gathered from the members' own records, and the series may have further members that aren't given here. A pair of members is compared in the methods that have both. The methods disagree on it if two put it in opposite orders, each by more than any stated margin, and it's otherwise too close to tell if one is within that margin. Signs are counted likewise. A percentage is null where the mean size is within the margin. Agreement between methods doesn't show that they're right.", "quantities": [{"quantity": "the top above the free molecule, in eV", "methods_and_checks": ["Plane-wave PAW DFT. rev-vdW-DF2 made the structures and vibrations, from starts that learned potentials proposed, and r²SCAN+rVV10, optB88-vdW and RPBE are single points on those structures. optB88-vdW is close kin to rev-vdW-DF2, so their agreement shows little. RPBE has no dispersion, so it binds large fragments too weakly, to the slab and to each other. A star marks what is adsorbed. Energies are electronic, with no zero-point energy unless they say so. PET-MAD ran with D3 dispersion. A covered cell keeps its whole layer, and no barrier to getting through that is counted. Against 15 barriers of small molecules on Ru, Rh, Ir and NiAl, derived from measurements (three are those of functionals that match molecular beams, one of them RPBE), the mean absolute error was 0.41 eV (46% of the mean size) in rev-vdW-DF2, 0.50 (55%) in r²SCAN+rVV10, 0.35 (39%) in optB88-vdW and 0.16 (18%) in RPBE. On average rev-vdW-DF2 put the 7 from the gas 0.56 eV (77%) too low, the 5 splittings on the surface 0.29 eV (31%) too low and the 3 recombinations 0.28 eV (22%) too high. In rev-vdW-DF2, 29 differences between them of over 0.2 eV (0.87 on average) were 58% off, and 86% had the right sign. So rev-vdW-DF2 missed our pass mark (0.2 eV and 25%, with differences under 50% off and 85% right in sign). RPBE met it. Trends between faces are barely tested. No measured case had a halogen, a precursor or a large ligand, or was on Mo or a silicide. That check is of clean faces. Among spectators only two values were checked, water's binding among O on Ru and CO's barrier to burning among O on Rh (with 0.44 of a layer, against the measured 0.5), and the mean absolute error was 0.18 eV (20% of the mean size) in rev-vdW-DF2, 0.33 (37%) in r²SCAN+rVV10, 0.18 (21%) in optB88-vdW and 0.27 (30%) in RPBE. These are too few for a pass."], "members": [{"member": "none", "rev-vdW-DF2": 0.02, "r²SCAN+rVV10": -0.18, "optB88-vdW": 0.1, "RPBE": 0.86}, {"member": "acac*, 2 in the cell, or 1.3 a nm² (acac is acetylacetonate, C5H7O2)", "note": "Its own record lists doubts.", "rev-vdW-DF2": -0.19, "r²SCAN+rVV10": -0.42, "optB88-vdW": -0.15, "RPBE": 0.85}, {"member": "hfac*, 2 in the cell, or 1.3 a nm² (hfac is hexafluoroacetylacetonate, C5HO2F6)", "note": "Its own record lists doubts.", "rev-vdW-DF2": -0.38, "r²SCAN+rVV10": -0.58, "optB88-vdW": -0.35, "RPBE": 0.61}, {"member": "(Cp)*, 3 in the cell, or 1.9 a nm² (Cp is cyclopentadienyl, C5H5)", "note": "Its own record lists doubts.", "rev-vdW-DF2": 0.11, "r²SCAN+rVV10": -0.02, "optB88-vdW": 0.15, "RPBE": 0.98}, {"member": "(EtCp)*, 3 in the cell, or 1.9 a nm² (EtCp is ethylcyclopentadienyl, C7H9)", "rev-vdW-DF2": 0.31, "r²SCAN+rVV10": 0.19, "optB88-vdW": 0.34, "RPBE": 1.21}, {"member": "(MeCp)*, 3 in the cell, or 1.9 a nm² (MeCp is methylcyclopentadienyl, C6H7)", "note": "Its own record lists doubts.", "r²SCAN+rVV10": -0.03, "optB88-vdW": 0.13, "RPBE": 0.98}, {"member": "acac*, 3 in the cell, or 1.9 a nm² (acac is acetylacetonate, C5H7O2)", "note": "Its own record lists doubts.", "rev-vdW-DF2": -0.18, "r²SCAN+rVV10": -0.3, "optB88-vdW": -0.17, "RPBE": 0.75}, {"member": "Me-amd*, 4 in the cell, or 2.5 a nm² (Me-amd is N,N'-dimethylacetamidinate, C4H9N2)", "note": "Its own record lists doubts.", "rev-vdW-DF2": 0.08, "r²SCAN+rVV10": -0.06, "RPBE": 1.13}, {"member": "CH2CHCH2*, 3 in the cell, or 3.0 a nm²", "note": "Its own record lists doubts.", "rev-vdW-DF2": 0.22, "r²SCAN+rVV10": 0.04, "optB88-vdW": 0.27, "RPBE": 1.3}, {"member": "PF3*, 3 in the cell, or 3.0 a nm²", "note": "Its own record lists doubts.", "rev-vdW-DF2": -0.11, "r²SCAN+rVV10": -0.31, "optB88-vdW": -0.08, "RPBE": 0.85}, {"member": "CO*, 6 in the cell, or 6.0 a nm²", "note": "Its own record lists doubts.", "rev-vdW-DF2": -0.36, "r²SCAN+rVV10": -0.59, "optB88-vdW": -0.32, "RPBE": 0.65}, {"member": "Cl*, 6 in the cell, or 6.0 a nm²", "note": "Its own record lists doubts.", "rev-vdW-DF2": 0.06, "r²SCAN+rVV10": -0.12, "optB88-vdW": 0.06, "RPBE": 1.02}, {"member": "Cl*, 7 in the cell, or 7.0 a nm²", "rev-vdW-DF2": 0.49, "r²SCAN+rVV10": 0.35, "optB88-vdW": 0.5, "RPBE": 1.57}, {"member": "CO*, 10 in the cell, or 9.9 a nm²", "note": "Its own record lists doubts.", "rev-vdW-DF2": 0.2, "r²SCAN+rVV10": 0.05, "optB88-vdW": 0.21, "RPBE": 1.36}, {"member": "F*, 12 in the cell, or 11.9 a nm²", "note": "On the lowest proposed path DFT couldn't converge this step's saddle, so the barrier is only an estimate, which may be too high or too low. Its own record lists doubts.", "r²SCAN+rVV10": -0.2, "optB88-vdW": 0.15, "RPBE": 1.48}, {"member": "O*, 12 in the cell, or 11.9 a nm²", "note": "Its own record lists doubts.", "rev-vdW-DF2": 0.28, "r²SCAN+rVV10": 0.06, "optB88-vdW": 0.29, "RPBE": 1.11}]}]}